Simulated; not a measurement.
{"film": "amorphous In–Ga–Zn oxide (In:Ga:Zn = 2:1:1)", "defect": "one H in an oxygen vacancy", "method": "Plane-wave PAW DFT in VASP 6.6.1, with the potentials In_d, Ga_d_GW, Zn, O and H, at 450 eV, in a periodic amorphous cell of about 72 metal atoms, made self-consistent at the one k-point (¼, ¼, ¼). Each run begins with a rough one in PBEsol, which in a charged cell gives a BRMIX warning, as it starts from neutral atoms. Every run is a single point at a structure that r²SCAN relaxed in our DFT code, in a cell that a learned potential had quenched. A defect's structure is a minimum from a search about one site. It needn't be the lowest there, nor its charge the stable one. The cell has one defect for about 100 O, and a uniform background cancels any charge. Its O are matched to the perfect film's by the least movement, which also names any vacant site, and a distance from the defect is from the nearest of that site and its H. r²SCAN and LAK are meta-GGAs, and HSE06 is a screened hybrid. A quadrupole coupling, as NMR sees it, is C_Q = eQV_zz/h, where V_zz is the largest principal value in size of the electric field gradient at the nucleus, with the atoms at rest and no spin. η is that tensor's asymmetry, from 0 to 1, and near 1 the sign of C_Q means little. Q is 2.85783 for ²H, −25.58 for ¹⁷O, 772 for ¹¹⁵In, 107 for ⁷¹Ga and 122 for ⁶⁷Zn, in mb (Pyykkö, Mol. Phys. 116, 1328, 2018), the last good to 8%. The cores are frozen, so their polarisation is left out. The atoms described are any H, any hydroxyl's O, the nearest metal to any H on metal and, where electrons are trapped, the nearby metal or pair of metals whose spheres gain most s electrons in r²SCAN. Beside an H, those must also match the metals that hold the electrons in our DFT code. If that leaves no O or no metal, the most changed one is added, which is that within 4 Å whose 1s level the defect moves most, up or down. In, Ga and Zn count as bonded to O within 2.65, 2.35 and 2.5 Å, and to H within 2.45, 2.2 and 2.25, and H to O within 1.3.", "film's_making": "The film is modelled by 8 cubic, periodic and stoichiometric cells of 171 atoms, with no surface and no hydrogen of their own. A learned potential cooled each from a melt, at 10 K/ps from 1,900 to 700 K, at no pressure. r²SCAN relaxed the cells to zero pressure, though a cube keeps a shear stress of about 1 GPa, and aged them: it put a vacancy (neutral, and +2) or a proton at each O, or a hydride beside each metal atom, relaxed, undid that and relaxed again, and kept any form that was over 0.04 eV lower with no O–O or metal–metal bond. A wider search can still find lower ones. A sputtered or ALD film isn't made so, and its structure may differ.", "known_errors": "Against PySCF's r²SCAN with all electrons in 11 small molecules, the gradients at In, Ga and Zn were on average 10 to 12% too small with the usual potentials, and 2 to 4% with semicore ones, which free the next s and p shells. With either they were about 4% too small at O, and 3% too large at H. In four cells of amorphous InGaZnO₄, semicore potentials raised In's by 10%, Ga's by 9% and Zn's by 4%. No value here is corrected for that. In five defects' cells with the usual potentials, a cutoff of 600 eV or four k-points moved an element's in r²SCAN by under 1% on average. No larger cell was tried, and no second code has repeated a film.", "lab_check": "Against seven measured couplings of Zn, Ga and O in crystalline oxides and hydroxides, r²SCAN's median miss was 20%, which misses our bar of 15%, LAK's 20% and HSE06's 18%. r²SCAN's were 20 to 26% too small at three Ga, 43% at the one Zn, and up to 17% too large at three O. With semicore potentials, which we tried afterwards, its median miss was 18%. We found none at In or H, or in a film.", "series": "Quadrupole couplings: single H atoms in oxygen vacancies in amorphous In–Ga–Zn oxide (In:Ga:Zn = 2:1:1)", "cell": {"name": "cell 1, site 144", "atoms_with_no_defect": "In36 Ga18 Zn18 O99", "side_Å": 13.07, "film's_density_g/cm³": 6.1}, "charge": "+1", "hydrogen_is": "H on metal", "metals_about_the_vacant_site_in_the_perfect_film": "In3Zn", "atoms_within_4_Å_of_the_defect_or_described_below,_by_their_numbers_in_this_cell,_xyz_in_Å": "the vacant site: 0.22 -0.13 0.21; H 170: 0.00 0.00 0.00; Zn 55: 0.74 0.62 -1.45; In 17: -1.74 -0.83 -0.25; In 20: -0.75 1.61 1.64; In 3: 2.14 -1.75 1.03; O 101: -1.70 -0.14 2.16; O 137: -0.74 1.66 -2.28; O 133: 0.78 -0.81 -2.71; O 88: 1.17 2.36 1.44; O 120: 2.38 1.58 -1.26; O 123: 0.81 -2.01 2.65; O 113: -1.69 -2.69 0.44; O 127: -3.18 0.59 0.25; O 131: -2.05 -1.14 -2.26; O 87: 3.10 -1.44 -0.84; O 80: -1.47 3.03 0.33; O 155: 3.16 -0.19 1.94; Zn 57: 1.64 -2.51 -1.95; O 108: 1.32 -3.46 -0.05; Zn 54: -0.66 3.30 -1.32; Zn 68: -0.94 -1.46 3.42; In 25: 2.96 2.73 0.51", "nuclei": [{"nucleus": "²H of atom 170", "is": "an H on metal", "neighbours_(and_how_many_O_each_metal_has)": "Zn at 1.74 Å (3 O), In at 1.94 Å (4 O), In at 2.41 Å (4 O); nearest O at 2.76 and 2.91 Å", "C_Q_MHz": {"r²SCAN": 0.035, "LAK": 0.036, "HSE06": 0.036}, "η": {"r²SCAN": 0.62, "LAK": 0.63, "HSE06": 0.61}}, {"nucleus": "¹⁷O of atom 101", "is": "the most changed O within 4 Å", "neighbours_(and_how_many_O_each_metal_has)": "Ga at 1.97 Å (5 O), Zn at 1.97 Å (4 O), In at 2.06 Å (4 O), In at 2.51 Å (4 O)", "from_the_defect_Å": 2.74, "in_the_perfect_film": "Ga at 1.92 Å (5 O), Zn at 1.95 Å (4 O), In at 2.10 Å (5 O), In at 2.56 Å (5 O)", "moved_from_there_Å": 0.11, "in_the_perfect_film_in_r²SCAN": {"C_Q_MHz": 3.7, "η": 0.58}, "C_Q_MHz": {"r²SCAN": 3.56, "LAK": 3.36, "HSE06": 3.71}, "η": {"r²SCAN": 0.88, "LAK": 0.91, "HSE06": 0.9}}, {"nucleus": "⁶⁷Zn of atom 55", "is": "the nearest metal to an H on metal", "neighbours": "O at 1.91, 1.91 and 1.98 Å; H at 1.74 Å; nearest metal Zn at 3.03 Å", "from_the_defect_Å": 1.74, "in_the_perfect_film": "O at 1.92, 1.92, 1.97 and 2.00 Å; nearest metal Zn at 3.00 Å", "moved_from_there_Å": 0.1, "in_the_perfect_film_in_r²SCAN": {"C_Q_MHz": -13.6, "η": 0.82}, "C_Q_MHz": {"r²SCAN": -18.0, "LAK": -18.1, "HSE06": -18.4}, "η": {"r²SCAN": 0.87, "LAK": 0.87, "HSE06": 0.86}}], "other_atoms_within_4_Å": {"columns": "the atom (and its neighbours), its distance from the defect in Å, C_Q in MHz in the perfect film in r²SCAN, the same here in r²SCAN, LAK and HSE06, and η here in r²SCAN", "rows": ["In 17 (4 O and 1 H, was 5 O) 1.94 -156 217 213 228 0.84", "In 20 (4 O and 1 H, was 5 O) 2.41 -207 292 290 306 0.73", "In 3 (5 O) 2.65 254 395 391 417 0.14", "O 137 (GaZn2) 2.91 -4.71 -4.54 -4.27 -4.73 0.91", "O 133 (InGaZn2) 2.94 2.88 2.73 2.52 2.88 0.65", "O 88 (In2Ga) 2.94 4.33 4.80 4.32 5.12 0.57", "O 120 (In3Zn) 3.12 1.78 1.66 1.57 1.70 0.83", "O 123 (In2Zn) 3.13 5.93 6.52 6.09 6.81 0.25", "O 113 (In3) 3.20 5.08 5.32 4.83 5.65 0.46", "O 127 (In2Ga) 3.25 4.45 4.32 4.05 4.46 0.51", "O 131 (In2Ga) 3.26 4.89 4.89 4.54 5.13 0.44", "O 87 (In2Zn2) 3.34 -2.31 -2.33 -2.18 -2.54 0.65", "O 80 (InGaZn) 3.38 5.57 5.49 5.07 5.72 0.18", "O 155 (In2Ga) 3.42 4.41 4.06 3.74 4.29 0.64", "Zn 57 (5 O) 3.52 -8.5 7.8 8.1 8.0 0.96", "O 108 (In2GaZn) 3.52 2.18 2.40 2.23 2.57 0.64", "Zn 54 (3 O) 3.62 57.3 57.1 57.7 57.8 0.38", "Zn 68 (4 O) 3.66 -8.4 -9.0 -9.1 -9.4 0.54", "In 25 (5 O) 3.98 -201 -168 -167 -176 0.60"]}, "run_times": ["r²SCAN ground state, with core levels and field gradients, in VASP, 2 runs (171 atoms): 463 to 657 s each on 16 vCPUs (AMD EPYC).", "LAK ground state, with core levels and field gradients, in VASP (171 atoms): 931 s on 16 vCPUs (AMD EPYC).", "HSE06 ground state, with core levels and field gradients, in VASP (171 atoms): 2,807 s on 16 vCPUs (AMD EPYC)."]}